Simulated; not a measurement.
{"formula": "Ba2PtSn2", "space_group": "C2/m", "property": "electric field gradients and quadrupole couplings", "method": {"name": "r²SCAN", "program": "dft", "known_error": "These runs use's own PAW data, which differ from the ground state's."}, "notes": ["The gradients are for atoms at rest. Vzz is the tensor's principal value of largest size. A coupling is the size of eQVzz/h, for the isotope's tabulated quadrupole moment Q (Stone, IAEA, INDC(NDS)-0833, 2021). A site's number counts its element's sites in the structure's order.", "Spin–orbit coupling is left out, which can move the gradients at and beside Pt and Sn. In our tests it moved some heavy elements' by next to nothing, and Bi's in Bi₂Se₃ by over half.", "At Ba1, Ba2, Sn1 and Sn2, a coarser mesh of k-points may change the gradient by up to a quarter, or by 0.04 × 10²¹ V/m² where it is small.", "We haven't compared a gradient at Pt with measurement, so the known error doesn't cover it."], "caution": "Some of these results are doubtful; see the notes after them.", "structure": {"cell": {"a": 12.371, "b": 4.812, "c": 12.018, "beta": 114.91}, "sites": [["Ba", "4i", 0.0152, 0, 0.1634], ["Ba", "4i", 0.1883, 0, 0.6123], ["Pt", "4i", 0.3054, 0, 0.1666], ["Sn", "4i", 0.2986, 0, 0.9367], ["Sn", "4i", 0.4892, 0, 0.6196]], "relaxed_in": "r²SCAN", "starting_structure": "a calculated one from the Alexandria database"}, "values": {"sites": {"Ba1": {"Vzz_1e21_V_per_m2": 9.19, "asymmetry": 0.47, "isotope": "137Ba", "quadrupole_coupling_size_MHz": 52.4, "highest_NQR_line_MHz": 27.2}, "Ba2": {"Vzz_1e21_V_per_m2": -2.31, "asymmetry": 0.71, "isotope": "137Ba", "quadrupole_coupling_size_MHz": 13.2, "highest_NQR_line_MHz": 7.12}, "Pt": {"Vzz_1e21_V_per_m2": 21.7, "asymmetry": 0.38, "Vzz_axis": "at 56° to its shortest bond (to Sn)"}, "Sn1": {"Vzz_1e21_V_per_m2": -8.55, "asymmetry": 0.81}, "Sn2": {"Vzz_1e21_V_per_m2": 14.2, "asymmetry": 0.22}}}, "ground_state": {"method": "r²SCAN", "program": "dft", "energy_above_hull_meV_per_atom": 88, "magnetic_order": "none"}, "notes_on_the_results": {"notes": ["By Löwdin's projections in the DFT code, Pt's d orbitals hold 9.09 electrons, and dxy + dx²−y² − (dxz + dyz)/2 − dz² is −0.10, with z along the axis of Vzz. These counts move charge from anions to cations, so they compare only between sites with like neighbours, and to about 0.03 electron. A positive imbalance makes Vzz more positive, but uneven p orbitals, which aren't counted, often outweigh it.", "The gradient at Pt is what is left of large parts that cancel.", "Where the asymmetry is near 1, Vzz's sign and axis say little."]}, "run_times": {"this_property": ["r²SCAN single point with electric field gradients (10 atoms, 1,512 k-points): 87 s on 16 vCPUs (Intel Xeon).", "r²SCAN single point with electric field gradients on a coarser k-mesh as a check (10 atoms, 675 k-points): 2.5 min on 4 vCPUs (Intel Xeon).", "r²SCAN single point (10 atoms, 288 k-points): 14 s on 16 vCPUs (Intel Xeon).", "Together these used 37 vCPU-minutes."]}}